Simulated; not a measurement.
{"formula": "BeAl2SiN4", "space_group": "I-42m", "property": "point defect", "of": {"defect": "P on Si's site"}, "method": {"name": "r²SCAN supercell at one k-point, searched from several starting structures in PBEsol, relaxed in VASP, given its energies by single points in our DFT code, corrected for its size, and set against HSE06's band edges", "program": "VASP 6.6.1 for the supercells' structures, with our DFT code for their energies, our DFT code for the band edges and the permittivity, and pydefect 0.10.1 for the correction", "known_error": "Twenty donors' levels were 0.15 eV from measured ones on average, but the seven deeper than 0.1 eV were 0.4 off and the worst 1.4; formation energies were 0.5 eV off for Schottky and Frenkel pairs, nearly all in halides, and a like calculation of neutral oxygen vacancies was 0.8 eV off. All those tests but the oxygen vacancies' had VASP's energies for the supercells, and not our DFT code's. The cells weren't relaxed again in our DFT code, which would usually change the energies only slightly."}, "notes": ["Charges from +1 to −1 were calculated, in a supercell of 96 atoms whose images lie 9.9 Å apart. There, at one mean-value k-point, away from Γ, VASP relaxed ten defect structures with PBEsol, and then, with r²SCAN, the best at each charge that the defect held. A relaxation stops, often at its first step in the second functional, once it is predicted to gain under 4 meV more in the first or 8 meV in the second, and that gain is counted. One that runs out of steps may have up to 50 meV left. The size correction (after Kumagai and Oba) uses a static permittivity of 8.1 to 8.8 by axis.", "Aligned by the mean electrostatic potential, HSE06's valence-band top lies 0.69 eV below r²SCAN's, and its conduction-band bottom 0.03 eV below r²SCAN's, whose gap is 4.03 eV with the supercell's settings. Unless it is said below, a deep level stays put while those edges move, so its depth changes by that edge's shift.", "The remaining notes are on the crystal's structure and ground state.", "The gap in r²SCAN is typically 20 to 30% too narrow, by our tests."], "caution": "Some of these results are doubtful; see the notes after them.", "values": {"host_band_gap_eV": 4.69, "stable_charges": [1, 0], "transition_levels": [{"charges": "+1/0", "above_valence_band_eV": 4.62, "below_conduction_band_eV": 0.07, "kind": "shallow donor"}], "formation_energy_with_fermi_level_at_valence_band_top_eV": {"+1": -2.97, "0": 1.65}, "formation_energy_with_fermi_level_in_mid_gap_eV": -0.62, "growth_for_these_energies": {"favours_the_defect": "most", "chemical_potentials_from_elements_at_0_K_eV": {"P": 0.0, "Si": -1.54}, "in_equilibrium_with": ["the phases into which the crystal would decompose, in its place", "elemental P", "solid BeSiN₂ from the Materials Project", "solid Si₃N₄ from the Materials Project", "solid Be₂PN₃ (structure by analogy)"]}}, "structure": {"cell": {"a": 4.22, "c": 8.446}, "sites": [["Be", "2a", 0, 0, 0], ["Al", "4d", 0, 0.5, 0.25], ["Si", "2b", 0, 0, 0.5], ["N", "8i", 0.2435, 0.2435, 0.3831]], "relaxed_in": "r²SCAN", "starting_structure": "a calculated one from the Alexandria database"}, "ground_state": {"method": "r²SCAN", "program": "our DFT code", "energy_above_hull_meV_per_atom": 50, "magnetic_order": "none"}, "notes_on_the_results": {"notes": ["The formation energies and levels are from single points in our DFT code with r²SCAN, at the same k-point, on the structures that VASP relaxed: the perfect cell's and the defect's at charges of +1 and −1. The elements' energies are our DFT code's too, as the chemical potentials are. The structures, the spins, the orbitals that decide which states count and the band masses are VASP's. So are r²SCAN's own gap and band edges above.", "The level (+1/0) is shallow: no deeper state of its electron was found by a search that began in PBEsol, and a hydrogen-like model with a calculated band mass of 0.38 free-electron masses binds it by roughly 0.07 eV.", "At a charge of +1, it has 4 N at 1.67 Å, where Si had 4 N at 1.76 Å.", "These energies put the crystal 50 meV per atom above its competing phases of other formulas, so it is taken as level with them, which narrows the chemical potentials' range or fixes them.", "With the Fermi level at the valence-band top, the formation energy is 7.46 eV at a charge of −1. By these runs that charge is never stable, and in a larger cell the defect may not keep it.", "N₂ is taken as no richer than at 1000 K and 1 bar, and all else is at 0 K. With the Fermi level less than 2.97 eV above the valence-band top its energy is below zero, so it would form until it had pushed the Fermi level back. No growth is in equilibrium with so unstable a crystal. Its own atoms' chemical potentials are on average 0.05 eV higher than those that are used, and one element's may be many times that, which would shift the formation energies, but not the levels.", "Only the nearest neighbours are listed, so longer bonds may be left out. HSE06 often makes so wide a gap too narrow, by a few tenths of an eV or, in the widest, by over 2 eV, so levels may lie further from one edge or both than is given, and one just inside the true gap may be missed. The edges' error also passes into the formation energies of charged states, and of those with a shallow or localised carrier."]}, "run_times": {"this_property": ["Our DFT code, r²SCAN single point, 4 runs: from 5 s (8 atoms, 128 k-points) to 40 s (96 atoms, 1 k-point, charged cell) on 4 vCPUs (Intel Xeon), summing to 95 s.", "Our DFT code, HSE06 single point with band energies (8 atoms, 75 k-points, bands at 1 k-point): 6 s on 16 vCPUs (Intel Xeon Platinum 8488C).", "Our DFT code, r²SCAN single point with band energies (8 atoms, 245 k-points, bands at 4 k-points): 7 s on 4 vCPUs (Intel Xeon Platinum 8259CL).", "Our DFT code, r²SCAN DFPT Γ-point phonons, permittivity and Born charges with their ground state (8 atoms, 128 k-points, further k-points of its own for the field's response): 20 s on 4 vCPUs (Intel Xeon Platinum 8124M).", "pydefect, finite-size charge corrections, 12 runs: 2 to 5 s each on 4 vCPUs (AMD EPYC), summing to 29 s.", "Its runs, timed or not, include those on the perfect crystal, and any on an element, but not those behind its hull of competing phases."]}}